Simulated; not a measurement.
{"material": "amorphous Zn₄₄Ge₃₀W₂₀In₆ oxide", "nominal_atomic_percent": {"Ge": 10.99, "In": 2.2, "O": 63.37, "W": 7.33, "Zn": 16.12}, "how_its_cells_were_made": "The learned potential PET-MAD-S 1.6 cooled 6 melts of about 99 atoms (starting temperature 2900 to 3900 K) at 64 to 86 K/ps, with its pressure corrected to DFT's, to 45% of their starting temperature, and then to 300 K in a few ps. VASP, in r²SCAN+rVV10 without spin, then relaxed each glass's atoms and volume at 0 K. Springs kept the hot anions from pairing. So fast a quench leaves more disorder than a real glass has, and the composition may really crystallise or unmix.", "cell": "Number 6 of 6. One cell's values scatter about the glass's.", "atoms_in_the_cell": {"Ge": 11, "In": 2, "O": 65, "W": 8, "Zn": 16}, "structure": {"method": "A learned potential's quench, last relaxed in r²SCAN+rVV10 by our DFT code.", "cubic_cell_side_angstrom": 11.175, "positions_angstrom": {"Ge": [[2.9, 0.4, 9.39], [8.19, 0.15, 10.65], [8.93, 10.47, 4.68], [9.07, 9.33, 1.76], [1.36, 8.09, 10.98], [4.82, 8.93, 8.72], [5.81, 1.83, 10.46], [10.9, 3.86, 8.65], [4.7, 2.0, 7.5], [1.1, 9.27, 2.53], [4.86, 7.52, 3.83]], "In": [[10.56, 6.68, 2.14], [2.11, 5.2, 10.88]], "O": [[6.24, 1.33, 7.05], [0.98, 1.95, 2.67], [6.69, 0.66, 0.28], [0.55, 5.01, 2.74], [10.52, 9.3, 7.55], [3.25, 5.1, 7.2], [8.98, 7.35, 9.22], [4.84, 9.85, 7.18], [9.63, 3.1, 1.76], [0.24, 6.29, 6.16], [10.38, 3.62, 4.5], [9.39, 1.03, 4.61], [3.08, 9.82, 9.05], [5.1, 7.19, 2.11], [2.21, 4.12, 5.04], [2.8, 7.18, 10.59], [9.63, 0.87, 0.15], [10.53, 9.73, 4.69], [4.49, 2.69, 0.02], [8.78, 7.63, 1.78], [9.02, 4.89, 10.97], [6.15, 4.01, 1.43], [4.82, 0.8, 9.36], [0.49, 9.18, 10.0], [4.06, 9.01, 4.08], [0.78, 7.8, 3.39], [0.25, 3.4, 7.02], [5.44, 4.97, 6.29], [1.03, 4.94, 9.09], [0.46, 6.67, 0.38], [4.66, 7.19, 8.21], [2.13, 0.79, 10.98], [4.78, 3.98, 3.68], [6.76, 5.47, 8.61], [1.07, 0.13, 8.72], [1.81, 10.69, 3.21], [1.85, 9.89, 6.41], [5.09, 8.93, 10.51], [3.97, 1.81, 2.39], [6.41, 7.38, 4.69], [8.25, 10.15, 3.08], [7.26, 2.73, 9.93], [9.43, 4.85, 8.41], [5.14, 3.42, 8.42], [8.12, 0.16, 8.92], [4.0, 2.68, 5.98], [0.65, 1.34, 5.74], [3.21, 4.61, 1.44], [8.07, 4.9, 5.75], [7.5, 5.5, 3.13], [8.02, 10.15, 6.08], [10.42, 2.55, 9.62], [3.0, 1.54, 7.95], [9.02, 2.45, 6.9], [8.29, 9.68, 0.19], [3.79, 6.29, 4.57], [2.2, 8.95, 1.16], [7.02, 6.65, 10.97], [9.72, 6.47, 4.06], [8.78, 7.46, 6.11], [6.76, 8.96, 8.57], [1.69, 7.81, 8.09], [0.88, 3.56, 0.38], [4.02, 5.14, 9.83], [10.79, 9.64, 1.6]], "W": [[1.01, 9.47, 8.09], [4.03, 4.54, 5.22], [4.5, 3.42, 1.78], [7.95, 6.25, 4.65], [8.17, 5.87, 9.73], [10.24, 2.29, 5.64], [4.82, 5.33, 8.28], [0.18, 3.37, 1.99]], "Zn": [[6.58, 5.94, 1.53], [7.73, 2.0, 8.19], [0.61, 5.12, 4.71], [2.42, 0.83, 1.78], [6.98, 8.56, 10.48], [0.97, 10.83, 4.95], [9.61, 5.84, 6.83], [6.65, 10.65, 7.37], [4.1, 8.0, 0.67], [1.6, 6.01, 7.52], [8.51, 8.72, 7.56], [8.99, 2.88, 11.05], [0.14, 0.88, 10.31], [2.03, 2.58, 6.49], [10.74, 7.88, 5.21], [3.65, 9.49, 5.81]]}}, "density": {"method": "The volume that VASP's r²SCAN+rVV10 gave after the learned potential's quench.", "known_error": "It was 4% from the measured density (root mean square) in 45 oxide glasses and dense films.", "g_per_cm3": 5.46}, "thermal_conductivity": {"method": "Calculated by the harmonic theory of Allen and Feldman, in r²SCAN+rVV10 without spin, by our plane-wave PAW DFT code. That relaxed the cell's atoms again at its volume, to 0.003 eV/Å, and found its force constants by perturbation theory, at 500 eV and Γ. They were interpolated to 4×4×4 wavevectors, with the long-ranged forces of the Born charges. A mode's diffusivity sums its couplings to the others by the heat flux, and we gave that sum's delta function a Gaussian's standard deviation of 1 meV, which is four spacings of the lower half of the modes. The modes have Bose–Einstein statistics, and the structure is frozen at every temperature. Anharmonicity, the long free paths of sound waves, any electrons' heat and a film's interfaces are left out.", "known_error": "It usually reads low, and it failed its check on films. For about 55 bulk oxide glasses at room temperature, it gave a median 0.8 of the measured value, and 0.65 to 1.1 for eight in ten. About a quarter of those were measured as diffusivities, which we multiplied by our own heat capacities. For 19 oxide and nitride films the median was 0.8 too, but that range was 0.5 to 1.6, and it predicted the changes between one laboratory's films no better than assuming none. In–Zn and In–Ga–Zn oxides read 0.45 to 0.75, and no oxide of Hf or Zr could be checked. Other temperatures are nearly unchecked, and the cold values can be much lower still, as Si₃N₄'s was at 100 K.", "at_300_k_w_per_m_k": 0.581, "along_x_y_and_z_at_300_k_w_per_m_k": [0.573, 0.562, 0.606], "by_temperature_w_per_m_k": {"100 K": 0.349, "150 K": 0.445, "200 K": 0.507, "250 K": 0.55, "300 K": 0.581, "400 K": 0.621, "500 K": 0.644, "600 K": 0.658}}, "dielectric_response": {"method": "Perturbation theory in r²SCAN+rVV10 by our DFT code, on a shifted 2×2×2 mesh, with the ions' part from the harmonic modes at Γ. One soft mode can dominate that part in a cell.", "known_error": "These weren't themselves checked against measurements. In 356 oxide cells both constants were a median 2% above those of a method in VASP, whose static constant erred by about 25% against measured oxides. That one was 1.6 to 1.8 times too high for five of nine films with much La or Zr, and only 0.4 to 0.6 of the four highest measured constants, those of Nb₂O₅, SrTa₂O₆, LaLuO₃ and a bismuth borate.", "electronic_dielectric_constant": 3.58, "static_dielectric_constant": 13.3, "mean_born_charges_e": {"Ge": 3.49, "In": 3.43, "O": -1.92, "W": 5.5, "Zn": 2.24}}, "run_times": ["r²SCAN+rVV10 relaxation, perturbation theory with a field and Allen–Feldman sums in our DFT code (102 atoms): 647 s on 16 vCPUs (AMD EPYC)."]}